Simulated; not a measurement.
{"formula": "CuNi2(PO4)2", "space_group": "P2_1/c", "property": "refractive index and optical absorption", "method": {"name": "r²SCAN+U by independent particles, moved to HSE06's gap, without excitons, local fields, phonons or spin–orbit coupling", "program": "dft", "known_error": "We have no test on magnets, and in our tests on 54 other crystals with direct gaps over 1.2 eV, it missed the refractive index measured below the gap by 3% on average."}, "notes": ["The onsets share the error of HSE06's gap. In our tests on 44 magnetic insulators of 3d metals, HSE06 missed the measured gap, mostly an edge of absorption, by 0.7 eV on average, and was usually too wide.", "Coordinates of k are in the reciprocal axes of the conventional cell.", "The remaining notes are on the crystal's structure and ground state.", "r²SCAN+U can choose the wrong magnetic order, or give one to a crystal that really has none."], "caution": "Some of these results are doubtful; see the notes after them.", "structure": {"cell": {"a": 4.669, "b": 9.453, "c": 7.889, "beta": 125.62}, "sites": [["Cu", "2a", 0, 0, 0], ["Ni", "4e", 0.1762, 0.1246, 0.6489], ["P", "4e", 0.3415, 0.6776, 0.3503], ["O", "4e", 0.0826, 0.584, 0.1599], ["O", "4e", 0.2196, 0.6699, 0.8258], ["O", "4e", 0.2962, 0.1748, 0.1163], ["O", "4e", 0.3875, 0.6121, 0.5458]], "relaxed_in": "r²SCAN+U (U = 2.4 eV on Ni)", "starting_structure": "a calculated one from the Materials Project"}, "values": {"refractive_index_at_long_wavelengths": 1.76, "electronic_permittivity": 3.09, "refractive_index_at_589_nm": 1.79, "refractive_index_at_589_nm_by_polarisation": {"at 21° from c": 1.72, "at 15° from a": 1.81, "along b": 1.83}, "birefringence_at_long_wavelengths": 0.093, "birefringence_at_589_nm": 0.108, "abbe_number": 37, "onset_of_direct_absorption_at_1_per_μm_eV": 4.07, "onset_above_band_gap_eV": 0.16, "onset_of_direct_absorption_at_10_per_μm_eV": 4.44, "direct_absorption_at_589_nm_per_μm": 0, "efficiency_of_an_ideal_solar_cell_0.5_μm_thick_by_direct_absorption_percent": 0.0}, "ground_state": {"method": "r²SCAN+U", "program": "dft", "energy_above_hull_meV_per_atom": 0, "magnetic_order": "ferrimagnetic"}, "notes_on_the_results": {"notes": ["Every transition is moved up by 2.21 eV, which makes the least direct gap 3.95 eV, as in HSE06. The band gap in HSE06 is 3.92 eV, and without a phonon or the flip of a spin nothing is absorbed between the two.", "The transition across r²SCAN+U's least direct gap, at a point near k = (0.22, 0, −0.59), is forbidden or nearly so: its Kane energy 2|p|²/m is under 0.01 eV. No transition at that point up to 3.0 eV higher has a mean Kane energy of 1 eV.", "Some polarisation reaches 1 per μm at 4.02 eV, and at 4.16 eV all of them do, a spread of 0.13 eV. The first polarisation lies along b and the last at 3° from c, 90° apart.", "Up to 11 eV, the mean ε₂, smoothed, has peaks of 1.1 at 4.6 eV, 1.1 at 6.8 eV and 1.2 at 8.3 eV.", "The shift exceeds the gap that it corrects, so the strength of the absorption near the edge is uncertain. Where that absorption is strong, the index is uncertain too, even at long wavelengths. In a magnet one shift for all transitions is crude, and those within an ion's own shell, which colour many such crystals, are missing.", "The remaining notes are on the crystal's structure and ground state.", "The crystal has moments on Cu, which has no U, and in our tests on such compounds the gap in r²SCAN+U was typically a third of HSE06's."]}, "run_times": {"this_property": ["HSE06 single point with band energies (26 atoms, 45 k-points, bands at 4 k-points, spin-polarised): 8.1 min on 16 vCPUs (AMD EPYC).", "r²SCAN+U single point with independent-particle optics, 2 runs (26 atoms, 128 k-points, spin-polarised): 86 s (1 k-point for the optics, 55 empty bands) and 18 min (87 empty bands) on 16 vCPUs (AMD EPYC).", "Together these used 7.4 vCPU-hours."]}}